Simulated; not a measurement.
{"formula": "Bi12GeO20", "space_group": "I23", "property": "the electronic and static permittivities, Born charges and optical vibrations at Γ", "method": {"name": "the dielectric response, starting from the crystal as relaxed in r²SCAN+D4", "program": "our DFT code", "run_in": "r²SCAN+D4", "as_run": ["Our DFT code calculated the response to a field by perturbation theory in r²SCAN, and the vibrations at Γ from displacements in r²SCAN+D4, for the relaxed crystal."], "by_quantity": ["birefringence: r²SCAN, of the electrons alone, at long wavelengths; in size", "electronic permittivity: r²SCAN", "refractive index: r²SCAN, of the electrons alone, at long wavelengths"], "in_general": "Perturbation theory gives the electronic permittivity and, except in most magnets, the Born charges. Where it can't take the ground state's functional, another stands in. Harmonic vibrations give the ions' part. Against measurements, r²SCAN's electronic permittivity was typically 5% off (HSE06's 2%), at worst 31% high or 66% low, and the top frequency 3%. Across 120 crystals, r²SCAN's static permittivity was typically 4% off below 20, and 21% above. Our DFT code gives the electrons' response and force constants. A repeat uses VASP. Our own scripts take slopes where runs give only forces or Berry phases, impose symmetry and sum rules, find the modes, and apply Gonze and Lee's formulas."}, "notes": ["Our DFT code calculated the response to a field by perturbation theory in r²SCAN, and the vibrations at Γ from displacements in r²SCAN+D4, for the relaxed crystal."], "structure": {"cell": {"a": 10.139}, "sites": [["Bi", "24f", 0.0159, 0.1756, 0.6809], ["Ge", "2a", 0, 0, 0], ["O", "8c", 0.1007, 0.1007, 0.1007], ["O", "8c", 0.3051, 0.3051, 0.3051], ["O", "24f", 0.013, 0.3661, 0.2494]], "relaxed_in": "r²SCAN+D4", "starting_structure": "a measured one from the Crystallography Open Database"}, "values": {"electronic_permittivity": "5.74 (in r²SCAN)", "static_permittivity": 35.0, "refractive_index": "2.395 (in r²SCAN)", "birefringence": "0 (in r²SCAN)", "lowest_optical_vibration_at_Γ_in_cm⁻¹": 47, "highest_vibration_at_Γ_without_the_longitudinal_shift_in_cm⁻¹": 715, "highest_vibration_at_Γ_with_the_longitudinal_shift_in_cm⁻¹": 715}, "notes_on_the_results": {"notes": ["Electronic permittivity ε∞, with the ions held: 5.74. Well below the gap and above the vibrations, the mean gives a refractive index of 2.395.", "Born charges in e, as means over directions: Bi +4.29 (principal values +3.38, +4.44 and +5.04), Ge +3.29, O1 −2.66, O2 −2.84 (principal values −3.62, −3.62 and −1.27), O3 −2.73 (principal values −4.00, −2.56 and −1.63).", "Static permittivity, with the ions free and the cell held: 35.0. Of the 29.3 that the ions add to the mean, 8.43 comes from the vibration at 105 cm⁻¹ (kinetic energy 59% Bi, 30% O and 11% Ge), 4.56 from that at 123 cm⁻¹ (37% Bi, 34% O and 30% Ge) and 3.29 from that at 234 cm⁻¹ (93% O). The lowest vibration that adds 0.1 or more is at 47 cm⁻¹ (95% Bi), and adds 3.26. The polar vibrations' mean frequency, weighted by what each adds and taken over inverse squares, is 89 cm⁻¹.", "Optical vibrations at Γ, without the longitudinal shift, run from 47 to 715 cm⁻¹, and number 96. The lowest one's kinetic energy is 95% Bi, and the highest one's 100% O. With the field that a long polar wave brings, the polar vibrations reach 694 cm⁻¹ at most, so the highest frequency is still the 715 of one that isn't polar."]}, "run_times": {"this_calculation": ["Our DFT code, r²SCAN+D4 finite-difference Γ-point phonons with their ground state (33 atoms, 3×3×3 k-mesh): 8.3 min on 16 vCPUs (Intel Xeon).", "Our DFT code, r²SCAN DFPT permittivity and Born charges with their ground state (33 atoms, 3×3×3 k-mesh, 4×4×4 k-mesh for the field's response in a reduced basis): 3.8 min on 16 vCPUs (AMD EPYC).", "Together these used 3.2 vCPU-hours."]}}